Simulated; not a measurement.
{"formula": "MnFe6Ga", "space_group": "P-6m2", "property": "optical response and colour of a metal", "method": {"name": "r²SCAN", "program": "dft", "known_error": "In our tests on 21 metals, its reflectance near 633 nm missed the measured one by 4 percentage points in the median, but by 19 to 28 in copper, TiN and AuAl₂, and in an earlier test by 38 in VN."}, "notes": ["The spectrum is that of independent particles, without local fields or spin–orbit coupling. The free electrons' damping isn't calculated, but taken as 0.1 eV. The transitions between bands are smeared by 0.1 eV, and their lifetimes, which would smooth peaks and dips, are left out.", "A reflectance is a flat surface's at normal incidence, and the colour is that of its mirror reflection in daylight. They and ε are means over polarisations. The film is free-standing and has that mean ε, and the sunlight is AM1.5G. The sphere is far smaller than the wavelength, and a value for a range is a mean over photon energy. The dip is the lowest clear local minimum from 390 to 750 nm, and its place is only rough.", "These are the figures of the magnetic order that is given, and can change much with that order. The plasma energy and colour can be far off if the moments are false.", "The lowest plasmon is taken as the first energy at which ε₁ rises through zero with an ε₂ under 2, or under 5 if that zero is sharp. The strongest peak of energy loss can lie far higher. Over 8 eV ε₁ often grazes zero, so the plasmon can be many eV wide, and another zero could have counted. Its energy hasn't been tested against measurement.", "The remaining notes are on the crystal's structure and ground state.", "r²SCAN puts the magnetic metals Cr, Fe and Co too low in energy beside many of their compounds, so one that has been made can seem unstable, most of all where that element is among its competing phases.", "r²SCAN can give a metal moments that are too large, or that the real one lacks, and can choose the wrong order."], "values": {"unscreened_plasma_energy_of_free_electrons_eV": 3.41, "least_unscreened_plasma_energy_over_polarisations_eV": 2.69, "polarisation_of_plasmon_and_onset": "along c", "lowest_plasmon_eV": 14.95, "interband_onset_eV": null, "reflectance_percent": {"450 nm": 60, "550 nm": 61, "633 nm": 59, "650 nm": 58}, "permittivity_at_633_nm": {"ε1": 4.5, "ε2": 33}, "dip_in_reflectance": {"wavelength_nm": 700, "reflectance_percent": 56}, "interband_ε2": {"0.5 eV": 65, "0.75 eV": 54, "1 eV": 41, "1.25 eV": 37, "1.5 eV": 30, "2 eV": 33, "3 eV": 16, "5 eV": 6.8}, "colour_CIELAB": {"L*": 82, "a*": -1, "b*": 1, "C*": 1}, "sunlight_absorbed_by_an_opaque_piece_percent": 39, "daylight_through_a_10_nm_film_percent": 15, "width_of_hyperbolic_range_eV": 0.0, "absorption_of_a_small_sphere_in_water_um2_per_um3": {"400 to 700 nm": 12, "700 to 1350 nm": 4.3}, "mean_interband_ε2_from_800_to_2500_nm": 44}, "structure": {"cell": {"a": 5.169, "c": 4.194}, "sites": [["Mn", "1a", 0, 0, 0], ["Fe", "3j", 0.5074, 0.4926, 0], ["Fe", "3k", 0.8249, 0.1751, 0.5], ["Ga", "1d", "1/3", "2/3", 0.5]], "relaxed_in": "r²SCAN", "starting_structure": "a calculated one from the Alexandria database"}, "ground_state": {"method": "r²SCAN", "program": "dft", "energy_above_hull_meV_per_atom": 118, "magnetic_order": "ferrimagnetic"}, "notes_on_the_results": {"notes": ["The free electrons' plasma energy is 3.41 eV (2.7 across c and 4.5 along c). The plasmon is given for light polarised along c, where the crystal conducts best. That polarisation's ε₁ first rises through zero at 1.63 eV, but with an ε₂ of 20 that is too damped to count as a plasmon. The lowest zero that is sharp, or has little loss, is the plasmon at 14.95 eV.", "For light polarised along c, the ε₂ of the transitions between bands is already over 1 at 0.3 eV, the lowest energy that is looked at, so no onset is given. A clear window, in which it stays under 1 just above the plasmon, is looked for only where the plasmon lies under 5 eV.", "At 633 nm, depending on the polarisation, it reflects 61% across c and 56% along c, a contrast of 6 points by the unrounded values.", "The absorption of a small sphere of it in water has no strong, clear peak between 0.5 and 5 eV, but rises to 76 μm² per μm³ by 5 eV. The sphere's plasmon needs ε₁ near −3.5 and a small ε₂.", "From 0.3 eV, the lowest energy that is looked at, to 1.63 eV, ε₁ is negative for one polarisation and positive for another, and that is the widest of several such stretches. But to count as hyperbolic it has to be larger in size than ε₂ in both, and no such range is 0.05 eV wide. Within that stretch it comes nearest at 0.73 eV, where ε is 16 + 53i across c and −22 + 67i along c."]}, "run_times": {"this_property": ["r²SCAN single point with independent-particle optics (8 atoms, 1,200 k-points, 67 empty bands, spin-polarised): 63 min on 4 vCPUs (AMD EPYC)."]}}